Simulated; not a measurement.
{"formula": "Ba3CaFe2O9", "space_group": "P6_3/mmc", "property": "magnetocrystalline anisotropy and orbital moments", "method": {"name": "r²SCAN with spin–orbit coupling, in the projected form, by second variation", "program": "dft", "known_error": "On insulators with first-row d³ or high-spin d⁵ ions in our tests, it missed the measured anisotropy by up to 0.35 meV per magnetic atom. On eight of those in the DFT code, second variation missed by up to 0.13 meV, which was half of that crystal's measured value, and gave the wrong sign for one with a tiny anisotropy. r²SCAN has no unique form for spins that can tilt. On 60 random magnets with small cells, in the DFT code but with older PAW data and coarser k-meshes, the spin–orbit part in its multicollinear form, which we trust less, differed from the projected form's by a median of 21%, and had the other sign for 6. In the projected form, second variation came within 10% of self-consistent runs for 56 of the 58 of those that had both."}, "notes": ["The anisotropy is for 0 K, and includes the dipolar energy. We haven't tested the orbital moments against measurements.", "An element's sites are numbered as they come in the structure.", "The remaining notes are on the crystal's structure and ground state.", "In our tests on oxides, the gap in r²SCAN with a U missed measured ones by 0.5 eV on average, and was about as often too wide as too narrow.", "r²SCAN+U can choose the wrong magnetic order, or give one to a crystal that really has none."], "caution": "Some of these results are doubtful; see the notes after them.", "values": {"anisotropy_constant_MJ_per_m3": 0.02, "anisotropy_energy_meV_per_magnetic_atom": 0.013, "easy_axis": "c", "direction_is_clear_of_the_known_error": false, "orbital_moments_μB": {"spins along c": {"Fe": 0.005, "O2": 0.003}, "spins along a": {"Fe": 0.003, "O2": 0.002}}}, "structure": {"cell": {"a": 5.798, "c": 14.208}, "sites": [["Ba", "2b", 0, 0, 0.25], ["Ba", "4f", "1/3", "2/3", 0.092], ["Ca", "2a", 0, 0, 0], ["Fe", "4f", "1/3", "2/3", 0.6584], ["O", "6h", 0.5237, 0.0474, 0.25], ["O", "12k", 0.1821, 0.3642, 0.5918]], "relaxed_in": "r²SCAN+U (U = 2.5 eV on Fe)", "starting_structure": "a guess, made by putting other elements into another crystal's structure, and relaxing or resizing it with learned potentials"}, "ground_state": {"method": "r²SCAN+U", "program": "dft", "energy_above_hull_meV_per_atom": 0, "magnetic_order": "antiferromagnetic"}, "notes_on_the_results": {"notes": ["In the calculated order, spins are opposed in all of the Fe–Fe pairs at 2.60 Å. The real crystal's pattern can be another.", "Spin–orbit coupling is added to the collinear state by second variation. In r²SCAN the spin moments within atomic spheres are Fe ±2.27, O2 ±0.12 μB. This calculation leaves out the U, so its moments and gap differ from the ground state's. Without spin–orbit coupling, and on a rough k-mesh, the gap is about 1.5 eV.", "The easy axis comes out as c. Spins at right angles to it, along a, cost 0.0126 meV per magnetic atom more, so K = 0.0196 MJ/m³, to within about 0.0001 from the k-points and their smearing. K is less than semilocal functionals usually miss by in an insulator, so which direction is easier isn't settled.", "In meV per magnetic atom, the energy along a less that along c is made of +0.054 from spin–orbit coupling in second variation and −0.041 from the dipolar fields between the atoms (without a sample's shape). Half the change in each element's spin–orbit energy is Ba +0.003, Ca −0.001, Fe +0.045, O +0.007. That splits what two elements cause together equally between them, and would add up to the first part if second order were exact.", "Orbital moments are means over a site's atoms, projected on orthogonalised (Löwdin) atomic orbitals, in second variation, and positive where parallel to the atom's spin.", "The dipolar part is summed over the spin density of the run without spin–orbit coupling. It leaves out each atom's field on itself, taking an atom to be all the points that lie nearest to it.", "In its projected form, r²SCAN sees the spin density only along the direction that is being tested, so a tilt of the spins away from that direction has no exchange field.", "The finest k-mesh has 256 points, with a smearing of 0.05 eV. The directions are compared by their free energies at that smearing. The PAW data and the cutoff, of 594 eV, are the defaults of the DFT code."]}, "run_times": {"this_property": ["r²SCAN single point (30 atoms, 32 k-points, spin-polarised): 30 s on 8 vCPUs (Intel Xeon).", "NumPy and SciPy, dipolar sum over the spin density: 29 s on 8 vCPUs (Intel Xeon).", "r²SCAN single point with force-theorem magnetic anisotropy, continued from the converged state, 2 runs (30 atoms, 32 k-points, spin-polarised): 2.5 min and 4.6 min (256-point k-mesh for the non-self-consistent bands) on 8 vCPUs (Intel Xeon).", "Together these used 65 vCPU-minutes."]}}